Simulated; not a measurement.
{"formula": "GeSi2S6", "space_group": "C2/c", "property": "electric field gradients and quadrupole couplings", "method": {"name": "r²SCAN", "program": "dft", "known_error": "In our tests on 74 crystals, 83 quadrupole couplings of various elements lay typically 10% from the measured ones, and within 25% four times in five, though small ones can be far off."}, "notes": ["The gradients are for atoms at rest. Vzz is the tensor's principal value of largest size. A coupling is the size of eQVzz/h, for the isotope's tabulated quadrupole moment Q (Stone, IAEA, INDC(NDS)-0833, 2021). A site's number counts its element's sites in the structure's order.", "The remaining notes are on the crystal's structure and ground state.", "The gap in r²SCAN is typically 20 to 30% too narrow, by our tests."], "caution": "Some of these results are doubtful; see the notes after them.", "values": {"sites": {"Ge": {"Vzz_1e21_V_per_m2": -1.88, "asymmetry": 0.1, "isotope": "73Ge", "quadrupole_coupling_size_MHz": 8.92, "highest_NQR_line_MHz": 1.48}, "Si": {"Vzz_1e21_V_per_m2": -1.2, "asymmetry": 0.81}, "S1": {"Vzz_1e21_V_per_m2": -16.1, "asymmetry": 0.77, "Vzz_axis": "at 88° to its shortest bond (to Si)", "isotope": "33S", "quadrupole_coupling_size_MHz": 27.0, "highest_NQR_line_MHz": 14.8}, "S2": {"Vzz_1e21_V_per_m2": -16.7, "asymmetry": 0.86, "Vzz_axis": "at 90° to its shortest bond (to Si)", "isotope": "33S", "quadrupole_coupling_size_MHz": 28.0, "highest_NQR_line_MHz": 15.6}, "S3": {"Vzz_1e21_V_per_m2": -14.1, "asymmetry": 0.87, "Vzz_axis": "at 88° to its shortest bond (to Si)", "isotope": "33S", "quadrupole_coupling_size_MHz": 23.7, "highest_NQR_line_MHz": 13.2}}}, "structure": {"cell": {"a": 12.438, "b": 12.749, "c": 5.824, "beta": 116.71}, "sites": [["Ge", "4e", 0, 0.2118, 0.25], ["Si", "8f", 0.2203, 0.4191, 0.3531], ["S", "8f", 0.0993, 0.1031, 0.5835], ["S", "8f", 0.1194, 0.2913, 0.1137], ["S", "8f", 0.1698, 0.4324, 0.6561]], "relaxed_in": "r²SCAN", "starting_structure": "a calculated one from the Alexandria database"}, "ground_state": {"method": "r²SCAN", "program": "dft", "energy_above_hull_meV_per_atom": 64, "magnetic_order": "none"}, "notes_on_the_results": {"notes": ["By Löwdin's projections, S1's p orbital along the axis of Vzz holds 1.79 electrons, and the two across it 1.37 each on average; S2's p orbital along the axis of Vzz holds 1.80 electrons, and the two across it 1.37 each on average; S3's p orbital along the axis of Vzz holds 1.79 electrons, and the two across it 1.39 each on average. These counts move charge from anions to cations, so they compare only between sites with like neighbours, and to about 0.03 electron. In our tests such counts followed large changes of a gradient, but not always those of about 10%.", "Where the asymmetry is near 1, Vzz's sign and axis say little."]}, "run_times": {"this_property": ["r²SCAN single point with electric field gradients (18 atoms, 90 k-points): 6 s on 16 vCPUs (AMD EPYC).", "r²SCAN single point (18 atoms, 90 k-points): 8 s on 16 vCPUs (AMD EPYC).", "Together these used 3.7 vCPU-minutes."]}}